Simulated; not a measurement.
{"formula": "Lu5Ge3", "space_group": "P6_3/mcm", "property": "relaxed structure and ground state", "method": {"name": "vdW-DF3-opt2", "program": "VASP 6.6.1", "in_general": "The crystal is relaxed with density functional theory in VASP, a plane-wave PAW code, using vdW-DF3-opt2, a nonlocal van der Waals functional, with spin. DFT starts from a learned potential's guess (PET-MAD or PET-OMat) where that lies near the starting structure, and from the starting structure too where the guess goes far. A few collinear magnetic orders are tried wherever a moment survives, and the relaxation keeps the starting symmetry unless such an order lowers it. All this is at 0 K, for perfectly ordered crystals, without zero-point energy, spin–orbit coupling or a Hubbard U. VASP gives the energies, forces and stresses, and our own optimiser moves the atoms and the cell, with the stress corrected for the finite cutoff."}, "values": {"volume_Å3_per_atom": 22.53, "density_g_per_cm3": 10.07, "formation_energy_eV_per_atom": -0.799, "band_gap_eV": 0.0, "magnetic_order": "none"}, "structure": {"cell": {"a": 8.225, "c": 6.152}, "sites": [["Lu", "4d", "1/3", "2/3", 0], ["Lu", "6g", 0.2401, 0, 0.25], ["Ge", "6g", 0.6058, 0, 0.25]], "relaxed_in": "vdW-DF3-opt2", "starting_structure": "a calculated one from the Materials Project", "before_relaxation": {"space_group": "P6_3/mcm", "cell": {"a": 8.233, "c": 6.204}, "sites": [["Lu", "4d", "1/3", "2/3", 0], ["Lu", "6g", 0.2412, 0, 0.25], ["Ge", "6g", 0.6064, 0, 0.25]]}}, "notes_on_the_results": {"notes": ["Relaxed Lu₅Ge₃: space group P6_3/mcm, 16 atoms in the primitive cell, 22.53 Å³ per atom, 10.07 g/cm³", "Neighbours: Lu1 has 6 Ge at 2.96 Å and 8 Lu (2 at 3.08 and 6 at 3.55 Å). Lu2 has 5 Ge (2 at 2.83, 1 at 3.01 and 2 at 3.33 Å) and 10 Lu (2 at 3.42, 4 at 3.55 and 4 at 3.66 Å). Ge has 9 Lu at 2.83 to 3.33 Å. The shortest Ge–Ge distance is 3.53 Å.", "Formation energy: −0.799 eV per atom, from hcp Lu (space group P6_3/mmc) and Ge (space group Fd-3m).", "Magnetism: no moments. No lower state came from starting with parallel spins.", "Band gap (vdW-DF3-opt2): none, so it is a metal. The density of states at the Fermi level, averaged over about 0.1 eV, is 0.47 per eV per atom."]}, "run_times": {"this_calculation": ["VASP, vdW-DF3-opt2 single point, 4 runs (16 atoms): from 87 s (80 k-points, light settings) to 3.4 min (3×3×3 k-mesh, spin-polarised, light settings) on 32 vCPUs (AMD EPYC), summing to 10 min.", "The learned potential PET-OMat, finite-difference Hessian to precondition DFT's relaxation (16 atoms): 11 s on 4 vCPUs (AMD EPYC).", "VASP, vdW-DF3-opt2 relaxation (16 atoms, 80 k-points, 19 steps): 31 min on 32 vCPUs (AMD EPYC).", "VASP, vdW-DF3-opt2 single point with band energies (16 atoms, 175 k-points, bands at 64 k-points): 5.0 min on 32 vCPUs (AMD EPYC).", "Together these used 25 vCPU-hours."]}}